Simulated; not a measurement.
{"formula": "Na2SrNpTe4", "space_group": "P2/m", "property": "effective masses", "method": {"name": "r²SCAN+rVV10 without spin–orbit coupling or phonons, as the bare bands' conductivity masses, averaged over each edge's carriers at 300 K", "program": "The DFT code and BoltzTraP2 26.3.1", "known_error": "We have no test on magnets or on bands as narrow as its electrons', whose masses depend strongly on the functional, and whose real carriers often hop as small polarons."}, "notes": ["A carrier's mass is the harmonic mean over directions.", "The distance to the next band is the least at one k-point, among the states within 0.1 eV of the edge.", "The moments are held in their order, which a real crystal may have lost at 300 K. Another order, even of nearly the same energy, can halve or double a heavy mass.", "In reality an actinide's 5f bands are much changed by spin–orbit coupling and by correlation, which are left out, so the figures for any edge that is made of them are only a rough guide.", "The remaining notes are on the crystal's structure and ground state.", "A partly filled 5f shell has several states in r²SCAN, and a calculation can end in one that is up to 0.1 eV per atom above the lowest, with another gap and another ranking of the magnetic orders.", "The ground state's moments on neptunium are the spins alone, without the orbital moments that spin–orbit coupling brings. The real moments on neptunium, and their order, may be quite different, or they may vanish.", "With spin–orbit coupling a gap in r²SCAN+rVV10 is usually too narrow, so it needn't be nearer the real one than the gap without.", "r²SCAN+rVV10 can choose the wrong magnetic order, or give one to a crystal that really has none."], "caution": "The crystal's structure or ground state is in some doubt; see the notes after the results.", "structure": {"cell": {"a": 7.744, "b": 4.528, "c": 8.013, "beta": 109.05}, "sites": [["Na", "1a", 0, 0, 0], ["Na", "1f", 0, 0.5, 0.5], ["Sr", "1e", 0.5, 0.5, 0], ["Np", "1g", 0.5, 0, 0.5], ["Te", "2m", 0.2573, 0, 0.731], ["Te", "2n", 0.2623, 0.5, 0.2692]], "relaxed_in": "r²SCAN+rVV10", "starting_structure": "a calculated one from the Alexandria database"}, "values": {"electron_mass_mₑ": 4.7, "electron_masses_by_direction_mₑ": {"along b": 1.8, "at 14° from a": 14, "at 14° from the normal to the ab plane": 36}, "electron_density_of_states_mass_mₑ": 5.1, "effective_density_of_conduction_states_at_300_K_per_cm3": 2.9e+20, "distance_to_the_next_conduction_band_of_its_spin_eV": 0.02, "hole_mass_mₑ": 1.0, "hole_masses_by_direction_mₑ": {"at 3° from c": 0.39, "along b": 3.1, "at 3° from the normal to the bc plane": 8.5}, "hole_density_of_states_mass_mₑ": 1.8, "effective_density_of_valence_states_at_300_K_per_cm3": 5.9e+19, "distance_to_the_next_valence_band_of_its_spin_eV": 0.17}, "ground_state": {"method": "r²SCAN+rVV10", "program": "dft", "energy_above_hull_meV_per_atom": 49, "magnetic_order": "antiferromagnetic"}, "notes_on_the_results": {"notes": ["The magnetic cell is twice as large as the crystal's primitive cell. That folds the bands, so the next band can be the same one, brought from another wavevector.", "The remaining notes are on the crystal's structure and ground state.", "In r²SCAN+rVV10, a gap as narrow as this crystal's is often half the real one, or less."]}, "run_times": {"this_property": ["r²SCAN+rVV10 single point with band energies, 7 runs (16 atoms, 72 k-points, spin-polarised): from 1.8 min (bands at 1 k-point) to 12 min (bands at 320 k-points) on 16 vCPUs (Intel Xeon), summing to 34 min.", "BoltzTraP2, band interpolation and Boltzmann transport (16 atoms, 16 bands, 604 irreducible k-points): 19 s on 4 vCPUs (Intel Xeon).", "Together these used 9.1 vCPU-hours."]}}